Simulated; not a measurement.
{"material": "amorphous SiO₂/largely crystalline HfO₂ with an oxide layer of 75% Dy and 25% Lu", "family": "dipole layers between amorphous silica and largely crystalline hafnia", "design": {"dopant": "Dy", "codopant": "Lu", "share": 25}, "added_cations_1e14_per_cm2": {"Dy": 5.44, "Lu": 1.81}, "method": "Learned potentials made this structure. NEP89 quenched the two films, and PET-MAD relaxed them, and then, with every mass set to 25 u, melted the middle of the stack at 5000 K, held it at 3200 K for 4.5 ps, cooled it to 1400 K in 9 ps and then to 100 K, and relaxed it. r²SCAN in our DFT code at 500 eV (PAW, Γ point, dipole correction) then relaxed it for up to 12 steps, towards 0.12 eV/Å. Atoms tagged 0 stayed where the potentials put them, and those tagged 2 moved as one body. The undoped stacks' and crystalline oxides' values were calculated beforehand in our DFT code, with the same PAW files. A threshold shift is the vacuum step of a blank, which is the same stack with a layer of HfO₂, less this stack's. The learned potential is poor for open 4f shells, so it melted Y in place of Dy, and only the DFT relaxation tells the two apart. There Dy is trivalent, with its 4f electrons held in the core, so their levels are left out of the gap.", "check_against_measurements": "This method missed its check: for six elements, differences between mean shifts were 0.32 V off, where 0.25 was allowed and predicting no change gives 0.44. That supports a large change's direction, and not its size. The other quantities are unchecked. Measured with Dy alone, in other stacks: about −0.25 V from a 1 nm cap, of which an unknown share reached the interface (Van Elshocht et al., Journal of Vacuum Science and Technology B 27, 209, 2009). No measured shift was compared for Lu.", "limits": "There is no silicon channel, gate metal or fixed charge, and the layer was put at the interface by hand. The potentials have no explicit long-range electrostatics. PET-MAD's energies favour large dipoles more than r²SCAN's do, so it probably exaggerates differences between layers. The slab's free faces can set its gap. The melt's height is fixed by an assumed volume for each oxide, which the added thickness mostly repeats.", "note": "This is one small glass. Its step scatters from glass to glass by 0.6 to 1.2 V, depending on the layer, so only the mean of many is a prediction. A state's shares are as our DFT code divides it among the atoms, and another division would give other shares.", "caution": "Some of these results are doubtful; see the notes after them.", "zero_of_the_shifts": "The blank only adds HfO₂ to HfO₂, which should shift nothing, yet its vacuum step lies 0.26 ± 0.05 V from that of the stack with no layer, for an unknown cause. So the zero of these shifts is unsure by about that much, and those from the blank were mostly more negative than the measured ones.", "threshold_shift_of_all_cells_V": {"mean": -0.38, "standard_error": 0.07, "cells": 128, "mean_from_the_stack_with_no_layer": -0.116}, "r2SCAN": {"vacuum_step_hafnia_less_silica_eV": -1.16, "slab_gap_eV": 4.434, "highest_filled_state_shares": {"O": 0.96, "Si": 0.0, "Hf": 0.04, "Dy": 0.0, "Lu": 0.0}, "lowest_empty_state_shares": {"O": 0.42, "Si": 0.0, "Hf": 0.54, "Dy": 0.04, "Lu": 0.0}, "threshold_shift_V": -0.433, "largest_force_left_eV_per_angstrom": 0.092, "dopants": {"Dy": {"effective_coordination_number": 4.99, "oxygen_bond_angstrom": 2.237, "share_of_its_oxygens_on_Si": 0.48, "share_of_its_oxygens_on_Hf": 0.64}, "Lu": {"effective_coordination_number": 5.05, "oxygen_bond_angstrom": 2.164, "share_of_its_oxygens_on_Si": 0.67, "share_of_its_oxygens_on_Hf": 0.33}}, "Si_O_Si_bridges": 39, "oxygens_on_one_Si": 18, "O_O_bonds": 0}, "structure_from_the_learned_potentials": {"cell_angstrom": [10.5, 10.5, 29.0], "elements": "O O O Si O O Si O O Si Si Si O O Si Si O Si O Si O Si Si Si O O Si O Si O O O Si Si O O Si O O Si O O Si O O O O O O O O O O Si O Si Si O O Si O O O O O O O O Si O O O O O O O Hf Hf Hf Hf Hf Hf O Hf O Hf O O O O Hf O Hf O O O Hf O O Hf O O O O O O Hf Hf O O O O Hf Hf O O O O O O O O O O Hf O O O O O Hf Hf Hf Hf O Hf O Hf O O O O O Hf Dy Dy O O O O Dy O O Dy O O O O Lu Lu Dy O O Dy", "tags": "10010000100000111011110111110010001010000100001011110011000110000111010121122221211111121222112222112211111121212121211121222121221122221212122111111111111111111111", "positions_angstrom": [[3.386, 1.977, 12.49], [1.394, 6.51, 7.321], [8.62, 4.161, 5.063], [0.939, 6.816, 10.922], [8.257, 10.079, 8.603], [5.277, 7.773, 5.535], [3.845, 8.242, 6.103], [9.301, 0.424, 6.502], [5.085, 8.436, 9.971], [4.896, 7.31, 8.814], [1.675, 0.043, 8.689], [8.517, 4.153, 8.191], [9.757, 8.275, 7.235], [2.667, 0.768, 7.652], [8.406, 10.217, 10.202], [7.134, 2.33, 10.94], [9.959, 7.435, 16.726], [6.628, 7.547, 6.389], [4.467, 6.01, 9.676], [4.292, 2.562, 11.325], [4.001, 2.151, 9.788], [6.971, 3.531, 15.004], [4.367, 3.67, 6.106], [5.994, 8.506, 11.342], [9.852, 9.55, 10.524], [2.21, 5.842, 10.863], [0.54, 5.219, 13.305], [1.388, 8.273, 11.598], [2.022, 5.938, 5.938], [6.277, 7.185, 7.956], [8.306, 1.232, 10.761], [3.202, 4.806, 5.972], [3.911, 0.792, 6.641], [8.727, 9.536, 7.152], [6.511, 2.628, 9.444], [3.847, 7.892, 7.707], [0.753, 9.814, 11.271], [3.892, 2.138, 5.683], [4.679, 3.568, 7.695], [0.535, 7.675, 8.041], [0.061, 2.708, 6.232], [0.598, 3.711, 12.881], [7.195, 4.681, 5.734], [7.486, 8.92, 6.321], [1.434, 8.998, 8.285], [0.747, 5.16, 5.221], [7.605, 3.535, 11.838], [3.81, 9.864, 5.86], [0.189, 7.058, 9.526], [5.736, 1.79, 11.701], [6.147, 6.537, 16.598], [5.056, 9.285, 12.445], [7.202, 4.192, 7.271], [10.064, 4.243, 5.883], [6.83, 5.002, 14.279], [3.829, 5.687, 11.159], [5.148, 2.332, 8.624], [7.341, 6.294, 5.672], [0.371, 0.977, 8.488], [9.022, 8.801, 16.527], [1.89, 0.003, 10.302], [2.702, 7.331, 5.349], [9.688, 4.899, 7.334], [8.979, 2.593, 8.308], [5.714, 4.137, 5.256], [4.129, 6.522, 12.504], [4.315, 4.169, 11.464], [8.353, 4.957, 9.545], [9.943, 1.676, 7.356], [6.667, 7.098, 11.721], [5.21, 1.019, 7.637], [7.25, 9.476, 11.0], [9.975, 0.853, 23.937], [10.199, 4.409, 20.206], [6.47, 9.698, 20.318], [1.226, 3.246, 21.921], [2.978, 4.663, 22.402], [1.226, 2.0, 23.509], [8.231, 7.245, 23.512], [9.441, 1.761, 16.395], [6.478, 4.664, 22.401], [5.728, 1.682, 16.724], [3.127, 9.405, 20.237], [8.215, 8.774, 19.797], [2.758, 1.835, 19.699], [5.945, 8.655, 16.313], [9.803, 7.512, 19.698], [8.237, 8.494, 21.929], [6.804, 7.213, 19.569], [1.227, 5.774, 22.122], [9.978, 9.909, 22.415], [1.229, 8.495, 21.929], [4.507, 3.138, 19.843], [2.95, 4.474, 20.209], [9.981, 8.541, 23.891], [2.977, 8.543, 23.885], [8.227, 1.998, 23.507], [2.975, 3.296, 23.877], [10.252, 2.296, 18.036], [6.233, 5.465, 18.455], [9.976, 3.294, 23.882], [4.726, 0.525, 22.118], [0.929, 5.161, 17.439], [3.109, 5.915, 16.345], [5.23, 1.564, 18.745], [10.095, 5.681, 14.577], [5.035, 8.272, 19.85], [10.08, 5.743, 18.817], [4.729, 5.778, 22.114], [0.685, 1.677, 15.263], [6.474, 3.294, 23.873], [1.671, 6.943, 19.11], [2.975, 9.911, 22.411], [1.224, 6.483, 15.76], [2.982, 6.1, 23.93], [2.963, 10.471, 14.078], [8.229, 0.521, 22.123], [5.945, 2.356, 14.554], [8.291, 5.408, 17.956], [9.985, 9.976, 20.247], [2.976, 0.855, 23.933], [3.557, 1.001, 16.761], [1.225, 0.523, 22.124], [4.724, 3.251, 21.918], [6.476, 9.912, 22.41], [6.313, 3.761, 16.518], [6.478, 6.101, 23.929], [1.72, 8.287, 15.22], [8.233, 3.246, 21.921], [8.229, 5.774, 22.118], [1.132, 8.724, 19.744], [3.511, 0.329, 18.605], [4.725, 2.001, 23.503], [4.73, 7.247, 23.508], [9.978, 6.099, 23.934], [9.978, 4.661, 22.406], [10.385, 6.108, 11.993], [1.229, 7.246, 23.513], [4.485, 4.194, 18.133], [6.48, 8.543, 23.882], [5.719, 10.459, 15.524], [4.728, 8.5, 21.926], [6.474, 0.854, 23.931], [2.877, 5.475, 18.377], [3.091, 8.372, 13.402], [0.602, 2.312, 19.952], [9.857, 10.132, 16.215], [7.586, 1.266, 16.976], [8.021, 9.021, 17.804], [1.922, 5.896, 13.874], [4.752, 5.85, 14.846], [4.891, 9.224, 18.04], [4.677, 7.958, 14.953], [1.725, 10.372, 15.937], [4.457, 6.61, 18.921], [6.192, 4.369, 20.15], [0.532, 0.131, 12.586], [1.671, 9.91, 18.18], [4.921, 0.624, 13.568], [1.414, 1.828, 13.32], [8.077, 5.54, 11.492], [8.552, 3.26, 15.24], [7.886, 8.267, 15.452], [8.252, 5.991, 15.82]]}, "structure_after_r2SCAN": {"cell_angstrom": [10.5, 10.5, 29.0], "elements": "O O O Si O O Si O O Si Si Si O O Si Si O Si O Si O Si Si Si O O Si O Si O O O Si Si O O Si O O Si O O Si O O O O O O O O O O Si O Si Si O O Si O O O O O O O O Si O O O O O O O Hf Hf Hf Hf Hf Hf O Hf O Hf O O O O Hf O Hf O O O Hf O O Hf O O O O O O Hf Hf O O O O Hf Hf O O O O O O O O O O Hf O O O O O Hf Hf Hf Hf O Hf O Hf O O O O O Hf Dy Dy O O O O Dy O O Dy O O O O Lu Lu Dy O O Dy", "tags": "10010000100000111011110111110010001010000100001011110011000110000111010121122221211111121222112222112211111121212121211121222121221122221212122111111111111111111111", "positions_angstrom": [[3.418, 1.932, 12.486], [1.394, 6.51, 7.321], [8.62, 4.161, 5.063], [0.954, 6.674, 10.841], [8.257, 10.079, 8.603], [5.277, 7.773, 5.535], [3.845, 8.242, 6.103], [9.301, 0.424, 6.502], [5.062, 8.404, 9.991], [4.896, 7.31, 8.814], [1.675, 0.043, 8.689], [8.517, 4.153, 8.191], [9.757, 8.275, 7.235], [2.667, 0.768, 7.652], [8.4, 10.155, 10.203], [7.151, 2.275, 10.928], [9.927, 7.256, 16.56], [6.628, 7.547, 6.389], [4.484, 5.97, 9.618], [4.323, 2.509, 11.32], [4.005, 2.113, 9.784], [6.916, 3.368, 14.994], [4.367, 3.67, 6.106], [5.995, 8.438, 11.347], [9.838, 9.457, 10.494], [2.218, 5.697, 10.745], [0.556, 5.036, 13.205], [1.412, 8.13, 11.499], [2.022, 5.938, 5.938], [6.277, 7.185, 7.956], [8.315, 1.169, 10.767], [3.202, 4.806, 5.972], [3.911, 0.792, 6.641], [8.727, 9.536, 7.152], [6.517, 2.602, 9.442], [3.847, 7.892, 7.707], [0.747, 9.664, 11.236], [3.892, 2.138, 5.683], [4.679, 3.568, 7.695], [0.535, 7.675, 8.041], [0.061, 2.708, 6.232], [0.623, 3.535, 12.765], [7.195, 4.681, 5.734], [7.486, 8.92, 6.321], [1.434, 8.998, 8.285], [0.747, 5.16, 5.221], [7.626, 3.478, 11.823], [3.81, 9.864, 5.86], [0.171, 6.994, 9.484], [5.758, 1.726, 11.692], [6.091, 6.322, 16.474], [5.059, 9.193, 12.453], [7.202, 4.192, 7.271], [10.064, 4.243, 5.883], [6.737, 4.815, 14.248], [3.834, 5.612, 11.079], [5.148, 2.332, 8.624], [7.341, 6.294, 5.672], [0.371, 0.977, 8.488], [8.962, 8.592, 16.377], [1.856, -0.038, 10.311], [2.702, 7.331, 5.349], [9.688, 4.899, 7.334], [8.979, 2.593, 8.308], [5.714, 4.137, 5.256], [4.094, 6.471, 12.41], [4.372, 4.12, 11.429], [8.343, 4.951, 9.546], [9.943, 1.676, 7.356], [6.667, 7.028, 11.714], [5.21, 1.019, 7.637], [7.238, 9.416, 10.99], [9.898, 0.462, 23.793], [10.135, 3.998, 20.066], [6.394, 9.298, 20.186], [1.149, 2.856, 21.777], [2.901, 4.273, 22.258], [1.148, 1.61, 23.365], [8.154, 6.855, 23.368], [9.394, 1.555, 16.274], [6.4, 4.274, 22.258], [5.683, 1.471, 16.728], [3.047, 9.018, 20.114], [8.139, 8.39, 19.647], [2.682, 1.462, 19.622], [5.904, 8.424, 16.218], [9.735, 7.134, 19.571], [8.16, 8.104, 21.786], [6.747, 6.858, 19.393], [1.15, 5.383, 21.978], [9.901, 9.519, 22.271], [1.152, 8.105, 21.785], [4.413, 2.788, 19.711], [2.877, 4.129, 20.065], [9.904, 8.151, 23.747], [2.9, 8.153, 23.741], [8.15, 1.608, 23.363], [2.898, 2.905, 23.733], [10.271, 2.002, 17.897], [6.18, 5.078, 18.247], [9.899, 2.904, 23.738], [4.649, 0.135, 21.974], [0.853, 4.881, 17.239], [3.075, 5.702, 16.221], [5.18, 1.179, 18.709], [10.071, 5.489, 14.444], [4.976, 7.862, 19.711], [10.053, 5.359, 18.706], [4.652, 5.387, 21.97], [0.631, 1.499, 15.159], [6.397, 2.904, 23.729], [1.602, 6.573, 18.958], [2.898, 9.521, 22.267], [1.194, 6.301, 15.657], [2.905, 5.71, 23.786], [2.944, 10.386, 14.035], [8.152, 0.131, 21.979], [5.834, 2.232, 14.598], [8.277, 5.157, 17.805], [9.92, 9.614, 20.108], [2.899, 0.465, 23.789], [3.483, 0.728, 16.725], [1.148, 0.133, 21.98], [4.647, 2.861, 21.774], [6.399, 9.522, 22.266], [6.374, 3.597, 16.554], [6.401, 5.711, 23.785], [1.716, 8.108, 15.119], [8.156, 2.855, 21.777], [8.152, 5.384, 21.974], [1.058, 8.35, 19.601], [3.455, -0.037, 18.524], [4.648, 1.61, 23.359], [4.653, 6.857, 23.364], [9.9, 5.709, 23.79], [9.901, 4.27, 22.262], [10.417, 5.953, 11.906], [1.152, 6.856, 23.369], [4.366, 3.748, 17.934], [6.402, 8.153, 23.738], [5.702, 10.282, 15.506], [4.651, 8.109, 21.782], [6.397, 0.464, 23.787], [2.816, 5.101, 18.204], [3.05, 8.295, 13.334], [0.515, 1.854, 19.858], [9.769, 9.944, 16.076], [7.547, 1.107, 16.938], [7.954, 8.757, 17.662], [1.932, 5.708, 13.781], [4.66, 5.705, 14.675], [4.82, 8.869, 17.938], [4.617, 7.798, 14.852], [1.651, 10.187, 15.868], [4.402, 6.198, 18.768], [6.1, 4.016, 19.967], [0.553, -0.136, 12.624], [1.598, 9.576, 18.068], [4.908, 0.516, 13.562], [1.427, 1.64, 13.248], [8.103, 5.483, 11.509], [8.5, 3.072, 15.136], [7.833, 8.057, 15.297], [8.22, 5.806, 15.71]]}, "notes_on_the_results": {"known_limit": "Where our DFT code holds a lanthanide's 4f shell in the core, it uses pslibrary's PAW files with an added f projector. That projector was set by agreement with VASP, so a repeat in VASP isn't wholly independent. "}, "run_times": ["melt and quench of 2 cells with the learned potential PET-MAD, 64 runs (164 atoms): 1,991 to 6,834 s each on 4 vCPUs (AMD EPYC, Intel Xeon).", "r²SCAN relaxation in our DFT code, 128 runs (164 atoms): 151 to 884 s each on 16 vCPUs (AMD EPYC, Intel Xeon).", "HSE06 single point in our DFT code, 4 runs (164 atoms): 485 to 964 s each on 16 vCPUs (AMD EPYC, Intel Xeon)."]}